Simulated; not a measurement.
{"formula": "Y6Pt2C", "space_group": "P2_1/c", "property": "Bader charges", "method": {"name": "r²SCAN, with Bader's analysis of an all-electron density by linearised augmented plane waves (LAPW), on the structure that was relaxed by PAW", "program": "The DFT code, after a first analysis in the DFT code", "known_error": "LAPW is used since a first analysis by PAW showed a very flat density between the atoms. There a small change of the density can create, remove or multiply the electrons outside the atoms, and the DFT code warns that even a small error or strain can change an atom's charge by over 1 e. We give no figure for LAPW's own error, and these values are for one functional, one volume and one k-mesh, and for its default basis. A larger basis can still change or remove a faint maximum."}, "notes": ["Sites are numbered by element in the order of the structure's list, and are given only where an element's atoms differ by 0.05 e or more.", "A Bader charge is not an oxidation state: in a salt it's usually smaller, and in an alloy it also counts how the atoms share the space.", "Our own script averages the atoms' charges, and gives any maximum of the density on a bond between two like atoms of a non-metal or metalloid to those atoms.", "Electrons between the atoms, as in an electride, count as an atom's unless the density has a maximum there.", "The values leave out spin–orbit coupling."], "structure": {"cell": {"a": 6.586, "b": 7.053, "c": 11.5, "beta": 123.4}, "sites": [["Y", "4e", 0.125, 0.0378, 0.2413], ["Y", "4e", 0.2407, 0.7013, 0.0611], ["Y", "4e", 0.3606, 0.1814, 0.0567], ["Pt", "4e", 0.2919, 0.0881, 0.7566], ["C", "2a", 0, 0, 0]], "relaxed_in": "r²SCAN", "starting_structure": "a calculated one from the Alexandria database"}, "values": {"mean_charges_e": {"Y": 1.38, "Pt": -2.97, "C": -2.36}, "charges_of_unlike_sites_e": {"Y1": 1.44, "Y2": 1.22, "Y3": 1.5}, "mean_basin_volumes_Å3": {"Y": 19.9, "Pt": 41.9, "C": 19.6}}, "ground_state": {"method": "r²SCAN", "program": "dft", "energy_above_hull_meV_per_atom": 13, "magnetic_order": "none"}, "notes_on_the_results": {"notes": ["LAPW finds no maxima of the density that belong to no atom, but a small change of the density could create some.", "A run by PAW on the same build, with a cutoff of 700 eV, has no electrons outside the atoms, and the same charges within 0.01 e."]}, "run_times": {"this_property": ["r²SCAN single point with Bader charges (18 atoms, 200 k-points): 33 s on 16 vCPUs (AMD EPYC).", "r²SCAN all-electron LAPW single point with Bader charges (18 atoms, 200 k-points): 6.3 min on 4 vCPUs (Intel Xeon).", "r²SCAN single point with Bader charges (18 atoms, 200 k-points, 700 eV cutoff): 89 s on 4 vCPUs (Intel Xeon).", "Together these used 40 vCPU-minutes."]}}